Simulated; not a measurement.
{"formula": "Ca2PbI6", "space_group": "R-3m", "property": "Bader charges", "method": {"name": "r²SCAN+rVV10, with Bader's analysis of the density", "program": "our DFT code", "known_error": "In our tests on over 100 crystals, our DFT code's and VASP's mean charges of an element differed by 0.01 e in the median, and by about 0.3 e at most, in perchlorates, where our DFT code's match a calculation with all the electrons."}, "notes": ["Sites are numbered by element in the order of the structure's list, and are given only where an element's atoms differ by 0.05 e or more.", "A Bader charge is not an oxidation state: in a salt it's usually smaller, and in an alloy it also counts how the atoms share the space.", "Our own script averages the atoms' charges, and gives any maximum of the density on a bond between two like atoms of a non-metal or metalloid to those atoms.", "The values leave out spin–orbit coupling.", "The remaining notes are on the crystal's structure and ground state.", "Without spin–orbit coupling, the gap in r²SCAN+rVV10 of a halide of Tl or Pb is typically about 10% too narrow.", "With spin–orbit coupling a gap in r²SCAN+rVV10 is usually too narrow, so it needn't be nearer the real one than the gap without."], "structure": {"cell": {"a": 4.496, "c": 63.198}, "sites": [["Ca", "6c", 0, 0, 0.4451], ["Pb", "3a", 0, 0, 0], ["I", "6c", 0, 0, 0.0839], ["I", "6c", 0, 0, 0.1937], ["I", "6c", 0, 0, 0.303]], "relaxed_in": "r²SCAN+rVV10", "starting_structure": "a calculated one, made by putting other elements into a structure from the Materials Project or the Crystallography Open Database and relaxing it with the learned potential PET-OMat"}, "values": {"mean_charges_e": {"Ca": 1.52, "Pb": 0.99, "I": -0.67}, "charges_of_unlike_sites_e": {"I1": -0.76, "I2": -0.76, "I3": -0.49}, "mean_basin_volumes_Å3": {"Ca": 14.6, "Pb": 26.5, "I": 51.7}}, "ground_state": {"method": "r²SCAN+rVV10", "program": "our DFT code", "energy_above_hull_meV_per_atom": 1, "magnetic_order": "none"}, "run_times": {"this_property": ["Our DFT code, r²SCAN+rVV10 single point with Bader charges (9 atoms, 169 k-points): 39 s on 4 vCPUs (Intel Xeon)."]}}